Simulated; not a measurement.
{"formula": "TaV5Ru6", "space_group": "Cmmm", "property": "orbital make-up of the electronic states", "method": {"name": "r²SCAN, with Löwdin's projections of the states", "program": "our DFT code", "known_error": "In our tests on 61 crystals, our DFT code and VASP agreed within 0.05 eV on a centre and 1 point on a share nine times in ten, but another choice of orbitals often changes a share by 10 to 60% of itself, and typically moves a centre by 0.1 eV, or by 0.3 for an early metal's d and 0.7 for a metal's p."}, "notes": ["Our DFT code projects the states on free atoms' orbitals, made orthogonal by Löwdin's method, and our own script averages over energy, so counts and shares are approximate.", "A shell's centre is the mean energy of the middle 80% of its filled states, over all its element's atoms, and its marks are the means around their 10% and 90% points. Its count includes its share of the bonds, so a formally empty shell has one too.", "Energies are from the Fermi level, and states are counted down to −12 eV, or −17 for Ta 5d and V 3d. A shell may have gaps between its marks, so its centre is a mean and needn't be a level. Weight in a distant band can pull a mark far out, and the centre too.", "Densities of states are of both spins, and are converged to about 5%, except beside narrow peaks and in dips. Those at the Fermi level are averaged over about 0.1 eV, so beside a steep edge they take in its tail.", "The rest of the states lies in shells that aren't named, such as most elements' outer s, or in no orbital, as between the atoms. Most metals' empty p shells aren't projected on, so their neighbours' counts and shares take in part of that weight.", "These states are calculated without spin–orbit coupling, which would split Ta 5d.", "The remaining notes are on the crystal's structure and ground state.", "r²SCAN can give a metal moments that are too large, or that the real one lacks, and can choose the wrong order."], "structure": {"cell": {"a": 4.275, "b": 12.812, "c": 6.089}, "sites": [["Ta", "2a", 0, 0, 0], ["V", "2d", 0, 0, 0.5], ["V", "4i", 0, 0.3276, 0], ["V", "4j", 0, 0.3326, 0.5], ["Ru", "4l", 0, 0.5, 0.2585], ["Ru", "8n", 0, 0.1664, 0.2589]], "relaxed_in": "r²SCAN", "starting_structure": "a calculated one from the Alexandria database"}, "values": {"filled_shells": {"Ta 5d": {"electrons_per_atom": 3.8, "centre_eV": -3.72, "lower_mark_eV": -5.5, "upper_mark_eV": -1.2}, "V 3d": {"electrons_per_atom": 3.7, "centre_eV": -2.62, "lower_mark_eV": -4.9, "upper_mark_eV": -0.3}, "Ru 4d": {"electrons_per_atom": 7.3, "centre_eV": -3.53, "lower_mark_eV": -5.2, "upper_mark_eV": -1.7}}, "states_at_the_fermi_level_per_eV_per_atom": 1.02, "mean_states_per_eV_per_atom_in_ranges_from_the_fermi_level": {"−1.5 to 0 eV": 0.54, "−0.3 to 0 eV": 0.87, "0 to 0.3 eV": 1.07, "0 to 1.5 eV": 1.7}, "shares_at_the_fermi_level_percent": {"V 3d": 61, "Ru 4d": 31, "Ta 5d": 4, "the rest": 4}, "states_at_the_fermi_level_per_eV_per_atom_of_its_element": {"Ta 5d": 0.5, "V 3d": 1.49, "Ru 4d": 0.63}}, "ground_state": {"method": "r²SCAN", "program": "our DFT code", "energy_above_hull_meV_per_atom": 49, "magnetic_order": "ferromagnetic"}, "notes_on_the_results": {"notes": ["Within 1.5 eV of the Fermi level the density of states, per eV and atom and averaged over about 0.1 eV, is highest (2.28) at +0.80 eV. Within 1.5 eV of the Fermi level it is lowest (0.27) at −0.90 eV."]}, "run_times": {"this_property": ["Our DFT code, r²SCAN single point with density of states (12 atoms, 486 k-points, 2,816-point k-mesh for the density of states, spin-polarised): 2.6 min on 16 vCPUs (Intel Xeon)."]}}